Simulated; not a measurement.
{"formula": "YSi2", "space_group": "I4_1/amd", "property": "dilute substitutional solute", "of": {"solute": "In"}, "method": {"name": "r²SCAN supercell, relaxed in a fixed cell and corrected for its strain", "program": "dft", "known_error": "In pure non-magnetic metals, plain r²SCAN missed 22 measured heats of solution by 0.13 eV on average and up to 0.5, 32 changes of volume by 0.6 Å³ and up to 3.8, with transition metals' the worst, and 18 bindings with a vacancy by 0.07 eV and up to 0.2, and all three heats at saturation were 0.3 to 0.7 eV too high; no compound was checked."}, "notes": ["One atom of In took the place of one of Si or Y in a supercell of 54 atoms that repeats every 11.1 Å, and the atoms were relaxed in the fixed cell. Each of two unlike sites was calculated.", "No site between the atoms was calculated. Each relaxation kept its starting symmetry, so a lower form with less would have been missed. Zero-point motion and the entropy of vibrations are left out.", "Only the kinds of vacancy beside the solute were calculated, and the host's commonest may be another."], "caution": "Some of these results are doubtful; see the notes after them.", "values": {"replaces": "Si", "heat_of_solution_from_its_element_eV": 0.57, "chemical_potential_of_the_replaced_atom_for_that_heat_from_its_element_eV": 0.0, "heat_of_solution_at_saturation_eV": 0.63, "change_of_volume_Å3_per_solute_atom": 12.0, "strongest_binding_with_a_neighbouring_vacancy_eV": 0.52, "that_vacancy_is_of": "Si"}, "structure": {"origin_choice": 2, "cell": {"a": 4.01, "c": 14.324}, "sites": [["Y", "4a", 0, 0.75, 0.125], ["Si", "8e", 0, 0.25, 0.2922]], "relaxed_in": "r²SCAN", "starting_structure": "a calculated one from the Materials Project"}, "ground_state": {"method": "r²SCAN", "program": "dft", "energy_above_hull_meV_per_atom": 78, "magnetic_order": "none"}, "notes_on_the_results": {"notes": ["Its heat of solution on Si is 0.57 eV, counted from tetragonal In (space group I4/mmm). That is for the growth of the host that favours the solute most, with a chemical potential, counted from the element at 0 K, of 0.00 eV for Si, in equilibrium with solid Y₃Si₅ from our own calculations. It would be 1.69 eV on Y, in the growth that favours each. At saturation the heat on Si is 0.63 eV, with chemical potentials, counted from the elements at 0 K, of −0.06 eV for In and 0.00 eV for Si, in equilibrium with solid Y₃Si₅ from our own calculations and solid YIn₃ from the Materials Project. That heat depends on how stable solid Y₃Si₅ really is, for which only a predicted structure was used. The higher that is, the less dissolves. The host lies 78 meV per atom above its competing phases, which set the chemical potentials. Its own atoms' are on average that much higher, and one element's may be several times that, which would shift the heats.", "Relaxing moves the nearest atoms: 3 Si by 0.15 Å outwards on average. By the cell's stress and the host's bulk modulus, each atom of In would swell the crystal by 12.0 Å³, or 63% of a mean atom's volume. For the fixed cell's strain, 0.03 eV has been taken off its energy there. For so large a misfit, larger cells changed the heats by up to 0.2 eV in our tests. No moment was put on the solute.", "Its binding energy with a vacancy of Si at 2.34 Å is 0.52 eV, so they attract. There the In, which is on Si, moves 1.18 Å towards the empty site, which is 50% of the way. With other neighbours it is 0.52 eV for Si at 2.37 Å. Each is counted from the solute and the vacancy in cells of their own, with every cell corrected for its strain.", "The remaining notes are on the crystal's structure and ground state.", "Learned potentials relaxed some other structures of this formula and put them higher, and DFT didn't calculate them, so one may still be lower."]}, "run_times": {"this_property": ["Choice of a supercell: 2 s on 16 vCPUs (Intel Xeon).", "r²SCAN single point, 3 runs (6 atoms, 1,152 k-points): 6 to 14 s each on 4 vCPUs, summing to 32 s.", "r²SCAN single point, 5 runs (128 k-points): from 57 s (54 atoms) to 2.6 min (53 atoms) on 16 vCPUs (AMD EPYC), summing to 7.4 min.", "r²SCAN relaxation in a fixed cell, 10 runs (16 k-points): from 22 s (54 atoms, 4 steps) to 61 s (53 atoms, 8 steps) on 16 vCPUs (AMD EPYC), summing to 5.0 min.", "Together these used 3.3 vCPU-hours.", "Its runs, timed or not, include those on the perfect crystal, but not any shared ones behind its elements' energies and its competing phases."]}}